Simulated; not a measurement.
{"property": "migration barrier of a dopant or an impurity", "host": "Ni", "host_structure": "fcc", "guest": "Ru", "defect": "Ru on a site of Ni, paired with a vacancy of Ni", "definition": "The highest point of the lowest path that was found on which the guest can travel without end in at least one direction, counted from the defect's lowest form (a form is a relaxed local minimum). As for diffusion in equilibrium, the path needn't pass through that form, though a guest that starts there has to get out of it first. Only paths on which the vacancy stays within 3.5 Å of the guest's site count, so the path has any way that the vacancy needs round the guest as well as their exchange. It leaves out the energy to form the vacancy.", "method": "Plane-wave PAW DFT in our DFT code, on the host's r²SCAN lattice, with the supercell fixed and all atoms free. Forms were relaxed from many starts and joined by climbing-image elastic bands, in r²SCAN at 420 eV, in 108 sites with 2×2×2 k-points. In all it took 13 relaxations and 7 bands in r²SCAN. r²SCAN's barrier is from single points on the deciding structures, at 520 eV with 5×5×5 k-points. The moments were free, from one start in which none was reversed. There is no zero-point, thermal, spin–orbit or added dispersion term.", "known_errors": "r²SCAN missed 10 measured activation energies of solutes in Cu and Al by 0.23 eV on average (at worst 0.56 too low). No other host was checked. The search can miss a lower form or path. A second one, with other random starts and twice the effort, moved 3 of 97 barriers by over 0.1 eV. VASP, on the same structures, came within 0.02 eV of 18 r²SCAN barriers of closed-shell defects in hosts with a gap, on average, and 0.11 at worst.", "migration_barrier_eV": {"r2SCAN": 1.33}, "r2SCAN_barrier_is_for_travel": "in all three dimensions", "highest_hop_in_which_the_guest_moves": {"top_over_the_lowest_form_eV": {"r2SCAN": 1.33}, "top_over_its_own_lower_end_in_r2SCAN_as_relaxed_eV": 1.19}, "diffusion_by_thermal_vacancies": {"about": "The activation energy is the formation energy, less the binding (positive if they attract), plus the migration barrier, all in r²SCAN.", "r2SCAN_vacancy_formation_eV": 1.52, "r2SCAN_binding_of_the_lowest_pair_eV": 0.06, "r2SCAN_activation_energy_eV": 2.79}, "directions": {"about": "These are r²SCAN's as relaxed, and those by extent count from form A. Directions and planes are in the conventional cell, and stand for their equivalents, which together may span more dimensions than one path does. All but the lowest had a lighter search, and so are upper bounds.", "r2SCAN_barriers_by_extent_of_travel_eV": {"in all three dimensions": 1.18}}, "path": {"about": "Structures and energies here are r²SCAN's as relaxed, before the final single points, and energies count from form A. A letter stands for all of a form's copies by symmetry, and a hop may be taken either way. Up to five of the lowest forms are listed, with those on the path. Other atoms than those named may lie well off their sites.", "forms": {"A": {"r2SCAN_energy_eV": 0.0, "is": "Ru on a site of Ni, with a site of Ni empty 3.5 Å from its own. Nearest to the guest are 12 Ni at 2.47 to 2.50 Å."}, "B": {"r2SCAN_energy_eV": -0.01, "is": "Ru on a site of Ni, with a site of Ni empty 2.5 Å from its own. Nearest to the guest are 11 Ni at 2.44 to 2.54 Å."}}, "hops": [{"hop": 1, "between": ["B", "A"], "largest_moves": "Ni by 2.4 Å", "r2SCAN_energies_along_it_eV": [-0.01, 0.24, 0.89, 1.08, 0.89, 0.25, 0.0]}, {"hop": 2, "between": ["B", "B"], "largest_moves": "Ru by 2.3 Å", "r2SCAN_energies_along_it_eV": [-0.01, 0.22, 0.88, 1.18, 0.82, 0.21, -0.01], "is_the_highest": true}], "a_sequence_of_hops_that_repeats": [1, 1, 2], "at_the_highest_saddle": "Nearest to the guest are 4 Ni at 2.32 Å and 4 Ni at 2.68 Å."}, "r2SCAN_as_relaxed_by_sites_in_the_supercell_eV": {"108": 1.19}, "structures": {"about": "The cells are the host's r²SCAN ones. The atoms are those within 4.5 Å of the guest, in Å from it, as r²SCAN relaxed them. The saddle needn't lie beside the lowest form.", "space_group": "Fm-3m (225)", "conventional_cell_ang": [[3.478, 0.0, 0.0], [0.0, 3.478, 0.0], [0.0, 0.0, 3.478]], "supercell_ang": [[0.0, -10.433, 0.0], [-10.433, 0.0, 0.0], [0.0, 0.0, -10.433]], "lowest_form": ["Ru 0.00 0.00 0.00", "Ni -1.76 0.00 1.73", "Ni -1.76 1.74 0.00", "Ni -1.77 -1.74 0.00", "Ni -1.76 0.00 -1.74", "Ni 0.02 -1.76 1.76", "Ni 0.02 1.76 1.76", "Ni 0.02 -1.76 -1.76", "Ni 0.02 1.76 -1.76", "Ni 1.78 0.00 1.76", "Ni 1.78 1.76 0.00", "Ni 1.78 0.00 -1.76", "Ni 1.78 -1.76 0.00", "Ni 0.02 0.00 3.48", "Ni 0.02 -3.48 0.00", "Ni 0.02 0.00 -3.48", "Ni 0.02 3.48 0.00", "Ni 3.52 0.00 0.00", "Ni -3.46 1.72 1.72", "Ni -3.46 -1.72 1.72", "Ni -3.46 -1.72 -1.72", "Ni -3.46 1.72 -1.72", "Ni -1.72 -3.48 1.74", "Ni -1.72 -1.74 3.48", "Ni -1.72 -3.48 -1.74", "Ni -1.72 1.74 -3.48", "Ni -1.72 -1.74 -3.48", "Ni -1.72 3.48 1.74", "Ni -1.72 3.48 -1.74", "Ni -1.72 1.74 3.48", "Ni 1.76 1.74 3.48", "Ni 1.76 -3.48 1.74", "Ni 1.76 3.48 1.74", "Ni 1.76 -3.48 -1.74", "Ni 1.76 1.74 -3.48", "Ni 1.76 -1.74 3.48", "Ni 1.76 -1.74 -3.48", "Ni 1.76 3.48 -1.74", "Ni 3.51 1.74 1.74", "Ni 3.51 1.74 -1.74", "Ni 3.51 -1.74 -1.74", "Ni 3.51 -1.74 1.74"], "highest_saddle": ["Ru 0.00 0.00 0.00", "Ni 0.92 0.92 1.93", "Ni 0.92 0.92 -1.93", "Ni -0.92 -0.92 1.92", "Ni -0.92 -0.92 -1.92", "Ni 0.84 2.54 0.00", "Ni 2.54 0.84 0.00", "Ni -0.85 -2.55 0.00", "Ni -2.55 -0.85 0.00", "Ni -0.86 2.57 1.73", "Ni 2.57 -0.86 1.73", "Ni -0.86 2.57 -1.73", "Ni 2.57 -0.86 -1.73", "Ni -2.57 0.86 1.73", "Ni 0.86 -2.57 1.73", "Ni 0.86 -2.57 -1.73", "Ni -2.57 0.86 -1.73", "Ni -2.58 2.57 0.00", "Ni 2.57 -2.58 0.00", "Ni -0.89 0.89 3.52", "Ni -0.89 0.89 -3.52", "Ni 0.89 -0.89 3.52", "Ni 0.89 -0.89 -3.52", "Ni 2.61 2.61 1.75", "Ni 2.61 2.61 -1.75", "Ni -2.61 -2.61 1.75", "Ni -2.61 -2.61 -1.75", "Ni -0.87 4.33 0.00", "Ni 4.33 -0.87 0.00", "Ni -4.33 0.86 0.00", "Ni 0.86 -4.33 0.00", "Ni 0.88 2.65 3.52", "Ni 2.65 0.88 3.52", "Ni 0.88 2.65 -3.52", "Ni 2.65 0.88 -3.52", "Ni -2.65 -0.88 3.52", "Ni -2.65 -0.88 -3.52", "Ni -0.88 -2.65 3.52", "Ni -0.88 -2.65 -3.52"]}, "warnings_in_any_run_including_those_set_aside": {"cutoff_below_recommended": "The cutoff of 420 eV is below the recommended 500 eV.", "neb_electronic_states": "The barrier may be based on energies from two different electronic states."}, "run_times": ["a stretch of the search, which is many r²SCAN relaxations and elastic bands, in our DFT code (107 atoms): 6,019 s on 32 vCPUs (AMD EPYC).", "r²SCAN single point, at the higher cutoff and on the finer mesh, in our DFT code, 4 runs (107 atoms): 140 to 221 s each on 16 vCPUs (AMD EPYC).", "r²SCAN single point, at the higher cutoff and on the finer mesh, in our DFT code, 8 runs (107 atoms): 764 to 1,369 s each on 32 vCPUs (AMD EPYC, Intel Xeon).", "r²SCAN relaxation and single point of a cell without the pair, in our DFT code, 3 runs (107 to 108 atoms): 285 to 460 s each on 16 vCPUs (AMD EPYC).", "r²SCAN relaxation and single point of a cell without the pair, in our DFT code, 6 runs (107 to 108 atoms): 862 to 2,209 s each on 32 vCPUs (AMD EPYC, Intel Xeon)."]}